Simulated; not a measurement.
{"formula": "Sr2PdScO6", "space_group": "P2_1/c", "property": "Bader charges", "method": {"name": "r²SCAN, with Bader's analysis of the density", "program": "our DFT code", "known_error": "In our tests on over 100 crystals, our DFT code's and VASP's mean charges of an element differed by 0.01 e in the median, and by about 0.3 e at most, in perchlorates, where our DFT code's match a calculation with all the electrons."}, "notes": ["A Bader charge is not an oxidation state: in a salt it's usually smaller, and in an alloy it also counts how the atoms share the space.", "Our own script averages the atoms' charges, and gives any maximum of the density on a bond between two like atoms of a non-metal or metalloid to those atoms.", "Electrons between the atoms, as in an electride, count as an atom's unless the density has a maximum there.", "The remaining notes are on the crystal's structure and ground state.", "Without a U, r²SCAN can turn an insulating oxide or halide with moments into a metal.", "r²SCAN can give a metal moments that are too large, or that the real one lacks, and can choose the wrong order."], "values": {"mean_charges_e": {"Sr": 1.63, "Pd": 1.65, "Sc": 2.06, "O": -1.16}, "mean_basin_volumes_Å3": {"Sr": 15.9, "Pd": 10.0, "Sc": 8.0, "O": 12.8}}, "structure": {"cell": {"a": 5.65, "b": 5.626, "c": 9.758, "beta": 125.28}, "sites": [["Sr", "4e", 0.2469, 0.0176, 0.7497], ["Pd", "2a", 0, 0, 0], ["Sc", "2d", 0.5, 0, 0.5], ["O", "4e", 0.1932, 0.2314, 0.4741], ["O", "4e", 0.2412, 0.7203, 0.4738], ["O", "4e", 0.294, 0.0049, 0.2439]], "relaxed_in": "r²SCAN", "starting_structure": "a calculated one from the Alexandria database"}, "ground_state": {"method": "r²SCAN", "program": "our DFT code", "energy_above_hull_meV_per_atom": 7, "magnetic_order": "ferromagnetic"}, "run_times": {"this_property": ["Our DFT code, r²SCAN single point with Bader charges (20 atoms, 480 k-points, spin-polarised): 95 s on 16 vCPUs (AMD EPYC)."]}}